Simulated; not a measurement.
{"formula": "CaCuNiF6", "space_group": "P4_2nm", "property": "magnetic ground state among collinear orders", "method": {"name": "r²SCAN+U (U = 2.4 eV on Ni)", "program": "dft", "known_error": "On oxides and halides with a U in our tests, it told rightly whether a magnet has a net moment or is an antiferromagnet in 158 of 184, missed measured ordered moments by 0.3 μB on average, and gave an order to 10 of 11 that really have none. Its competing phases and elements may have used any of our builds. Put on one zero, their energies agreed within 0.13 meV per atom in nine of ten, but about one magnetic run in fifty ended in another state."}, "notes": ["The moments are spins alone, and a site's is that within a sphere whose radius is about 0.4 of its atom's shortest bond.", "A label such as F1 counts that element's sites, in the structure's order."], "caution": "Some of these results are doubtful; see the notes after them.", "values": {"magnetic_order": "antiferromagnetic", "kind_of_order_is_decided_in_this_method": false, "net_moment_μB_per_formula_unit": 0.0, "site_moments_μB": {"Cu": [0.79, -0.79], "Ni": [1.73, -1.73], "F1": [0.05, -0.05], "F2": [0.03, -0.03]}, "list_of_orders": [{"order": "the ground state's order (spins opposed in none of the Cu–Ni pairs at 3.30 Å, all at 3.76 Å and none of the Cu–Cu pairs at 4.80 Å)", "energy_meV_per_magnetic_atom": -21}, {"order": "Cu opposed to Ni (spins opposed in all of the Cu–Ni pairs at 3.30 Å, all at 3.76 Å and none of the Cu–Cu pairs at 4.80 Å)", "energy_meV_per_magnetic_atom": -20}, {"order": "spins opposed in none of the Cu–Ni pairs at 3.30 Å, half at 3.76 Å and all of the Cu–Cu pairs at 4.80 Å", "energy_meV_per_magnetic_atom": -15.2}, {"order": "parallel spins", "energy_meV_per_magnetic_atom": 0}]}, "structure": {"cell": {"a": 4.802, "c": 9.795}, "sites": [["Ca", "2a", 0, 0, 0], ["Cu", "2a", 0, 0, 0.3305], ["Ni", "2a", 0, 0, 0.6673], ["F", "4c", 0.1801, 0.1801, 0.5055], ["F", "4c", 0.2159, 0.2159, 0.8205], ["F", "4c", 0.2101, 0.2101, 0.177]], "relaxed_in": "r²SCAN+U (U = 2.4 eV on Ni)", "starting_structure": "a calculated one from the Alexandria database"}, "ground_state": {"method": "r²SCAN+U", "program": "dft", "energy_above_hull_meV_per_atom": 79}, "notes_on_the_results": {"notes": ["By their coarse meshes of k-points, the list's energies can be several meV off.", "The magnetic order is undecided, since the lowest states are too close to rank with confidence. One of them has a net moment of 1.0 μB per formula unit, and the values are for another. Spins are parallel out to 3.30 Å, and opposed in all of the Cu–Ni pairs at 3.75 Å and in none of the Cu–Cu pairs at 4.80 Å. The spins form alternating (100) layers, 2.4 Å apart.", "This is the lowest state found from 16 collinear starts. The list's distances and energies, per Cu or Ni atom, are from rougher runs with fewer k-points, on the structure relaxed from parallel spins. With the two compared states relaxed and with the full k-points, this state lies 22 meV per Cu or Ni atom below parallel spins. The list leaves out further states, from −14.3 up.", "The crystal has moments on Cu, which has no U, and in our tests on such compounds the gap in r²SCAN+U was typically a third of HSE06's."]}}